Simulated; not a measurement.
{"series": "surface segregation, as the strain changes (dopant: N; crystal: Ge; face: (001)-2×1; cover: none; in a cell of four dimers)", "what_changes": "the strain", "about": "These values are gathered from the members' own records, and the series may have further members that aren't given here. A pair of members is compared in the methods that have both. The methods disagree on it if two put it in opposite orders, each by more than any stated margin, and it's otherwise too close to tell if one is within that margin. Signs are counted likewise. A percentage is null where the mean size is within the margin. Agreement between methods doesn't show that they're right.", "quantities": [{"quantity": "the segregation energy from a deep layer to the lowest site in the outermost layer of the atoms that it replaces, with any cover left in place, in eV", "methods_and_checks": ["Plane-wave PAW DFT on slabs in the DFT code, with no zero-point terms. The structures were relaxed with r²SCAN+rVV10, and any other method is a single point on those. This sort of step missed our check against measurements. Against 6 measured segregation enthalpies on Si(001) and Ge(001), r²SCAN+rVV10 was off by 0.29 eV on average (53% of their mean size), and too low in 4. On the same structures the error was 0.30 eV (53%) in HSE06-D3(BJ), 0.26 eV (47%) in rev-vdW-DF2, 0.28 eV (51%) in RPBE. Of 9 differences over 0.3 eV between those cases, r²SCAN+rVV10 had the right sign in 8, and was off by 0.39 eV (72%) on average. The references are all one laboratory's, from growth that may not have reached equilibrium, and no compound was checked. RPBE has no dispersion term, so can put a state that dispersion binds, as it does a large adsorbed molecule, far too high. The methods' agreement is therefore also counted without it. "], "members": [{"member": "strained by −3.0% in its plane", "note": "Its own record lists a doubt. On a finer k-mesh, r²SCAN+rVV10 gives -1.85 eV.", "r²SCAN+rVV10": -1.99, "HSE06-D3(BJ)": -1.96, "rev-vdW-DF2": -1.79, "RPBE": -1.86}, {"member": "none", "note": "Its own record lists a doubt. The program warned of one of its states in HSE06-D3(BJ).", "r²SCAN+rVV10": -1.87, "HSE06-D3(BJ)": -1.84, "rev-vdW-DF2": -1.57, "RPBE": -1.6}], "agreement": {"margin": 0.03, "all methods but RPBE": {"on_each_member's_sign": {"agree": 2, "disagree": 0}, "on_each_pair's_order": {"agree": 1, "disagree": 0}}, "all methods": {"on_each_member's_sign": {"agree": 2, "disagree": 0}, "on_each_pair's_order": {"agree": 1, "disagree": 0}}, "HSE06-D3(BJ) against r²SCAN+rVV10": {"on_each_member's_sign": {"agree": 2, "disagree": 0}, "on_each_pair's_order": {"agree": 1, "disagree": 0}, "mean_difference": 0.03, "mean_absolute_difference_as_percent_of_the_mean_size": 1.6, "mean_absolute_difference_in_changes_between_members_as_percent_of_their_mean_size": 0.0}, "rev-vdW-DF2 against r²SCAN+rVV10": {"on_each_member's_sign": {"agree": 2, "disagree": 0}, "on_each_pair's_order": {"agree": 1, "disagree": 0}, "mean_difference": 0.25, "mean_absolute_difference_as_percent_of_the_mean_size": 13.0, "mean_absolute_difference_in_changes_between_members_as_percent_of_their_mean_size": 83.3}, "RPBE against r²SCAN+rVV10": {"on_each_member's_sign": {"agree": 2, "disagree": 0}, "on_each_pair's_order": {"agree": 1, "disagree": 0}, "mean_difference": 0.2, "mean_absolute_difference_as_percent_of_the_mean_size": 10.4, "mean_absolute_difference_in_changes_between_members_as_percent_of_their_mean_size": 116.7}}}, {"quantity": "the segregation energy from a deep layer to the lowest site in the second outermost layer of the atoms that it replaces, with any cover left in place, in eV", "methods_and_checks": ["Plane-wave PAW DFT on slabs in the DFT code, with no zero-point terms. The structures were relaxed with r²SCAN+rVV10, and any other method is a single point on those. This sort of step missed our check against measurements. Against 6 measured segregation enthalpies on Si(001) and Ge(001), r²SCAN+rVV10 was off by 0.29 eV on average (53% of their mean size), and too low in 4. On the same structures the error was 0.30 eV (53%) in HSE06-D3(BJ), 0.26 eV (47%) in rev-vdW-DF2, 0.28 eV (51%) in RPBE. Of 9 differences over 0.3 eV between those cases, r²SCAN+rVV10 had the right sign in 8, and was off by 0.39 eV (72%) on average. The references are all one laboratory's, from growth that may not have reached equilibrium, and no compound was checked. RPBE has no dispersion term, so can put a state that dispersion binds, as it does a large adsorbed molecule, far too high. The methods' agreement is therefore also counted without it. "], "members": [{"member": "strained by −3.0% in its plane", "note": "Its own record lists a doubt. On a finer k-mesh, r²SCAN+rVV10 gives -1.06 eV.", "r²SCAN+rVV10": -1.21, "HSE06-D3(BJ)": -1.06, "rev-vdW-DF2": -1.28, "RPBE": -1.29}, {"member": "none", "note": "Its own record lists a doubt. On a finer k-mesh, r²SCAN+rVV10 gives -0.95 eV.", "r²SCAN+rVV10": -1.04, "HSE06-D3(BJ)": -1.14, "rev-vdW-DF2": -0.93, "RPBE": -0.92}], "agreement": {"margin": 0.03, "all methods but RPBE": {"on_each_member's_sign": {"agree": 2, "disagree": 0}, "on_each_pair's_order": {"agree": 0, "disagree": 1}}, "all methods": {"on_each_member's_sign": {"agree": 2, "disagree": 0}, "on_each_pair's_order": {"agree": 0, "disagree": 1}}, "HSE06-D3(BJ) against r²SCAN+rVV10": {"on_each_member's_sign": {"agree": 2, "disagree": 0}, "on_each_pair's_order": {"agree": 0, "disagree": 1}, "mean_difference": 0.025, "mean_absolute_difference_as_percent_of_the_mean_size": 11.1, "mean_absolute_difference_in_changes_between_members_as_percent_of_their_mean_size": 147.1}, "rev-vdW-DF2 against r²SCAN+rVV10": {"on_each_member's_sign": {"agree": 2, "disagree": 0}, "on_each_pair's_order": {"agree": 1, "disagree": 0}, "mean_difference": 0.02, "mean_absolute_difference_as_percent_of_the_mean_size": 8.0, "mean_absolute_difference_in_changes_between_members_as_percent_of_their_mean_size": 105.9}, "RPBE against r²SCAN+rVV10": {"on_each_member's_sign": {"agree": 2, "disagree": 0}, "on_each_pair's_order": {"agree": 1, "disagree": 0}, "mean_difference": 0.02, "mean_absolute_difference_as_percent_of_the_mean_size": 8.9, "mean_absolute_difference_in_changes_between_members_as_percent_of_their_mean_size": 117.6}}}]}